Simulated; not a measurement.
{"formula": "Ba2NbWO6", "space_group": "Fm-3m", "property": "vacancy", "of": {"defect": "W vacancy", "charge": 0}, "method": {"name": "r²SCAN+U (U = 3 eV on W) supercell, relaxed in a fixed cell", "program": "dft", "known_error": ""}, "notes": ["It is in an antiferromagnetic supercell of 80 atoms that repeats every 11.6 Å.", "With a U, the energy of elemental W has a shift that is fitted to measured formation enthalpies.", "Only the neutral defect was calculated, though in a crystal with a gap a charged one may cost less.", "The values leave out spin–orbit coupling.", "The remaining notes are on the crystal's structure and ground state.", "The gap in r²SCAN+U may be too narrow, but a U on Mo or W can also open a gap in a crystal that is really a metal.", "The magnetic orders were compared without spin–orbit coupling, which is strong on W, and can change which is lowest.", "r²SCAN+U can choose the wrong magnetic order, or give one to a crystal that really has none."], "caution": "Some of these results are doubtful; see the notes after them.", "values": {"formation_energy_with_its_atom_put_in_its_element_eV": 0.47, "element_as": "W's fitted energy", "change_of_net_moment_muB": 4.0}, "structure": {"cell": {"a": 8.22}, "sites": [["Ba", "8c", 0.25, 0.25, 0.25], ["Nb", "4a", 0, 0, 0], ["W", "4b", 0.5, 0.5, 0.5], ["O", "24e", 0.2435, 0, 0]], "relaxed_in": "r²SCAN+U (U = 3 eV on W)", "starting_structure": "a calculated one from the Alexandria database"}, "ground_state": {"method": "r²SCAN+U", "program": "dft", "energy_above_hull_meV_per_atom": 30, "magnetic_order": "antiferromagnetic"}, "notes_on_the_results": {"notes": ["Those differ slightly, which adds to the error of any difference between the runs, and can by itself fail a check.", "Relaxing moves the nearest atoms: 6 O by 0.14 Å outwards.", "The crystal's gap in r²SCAN+U is 0.79 eV, and the vacancy leaves no level deep in it, and no free electrons or holes.", "If W's charge in the crystal is +3, as was assumed, its vacancy leaves three holes. A U can hold them on single atoms, so relaxations were started with them on chosen atoms, and with none chosen. In the lowest, they go mainly to 1 W at 5.8 Å and 1 W at 8.2 Å from the empty site. The moment within those atoms' spheres is 0.4 to 0.9 μB, against 1.3 in the crystal. Of the three starts, one ended in that state. The start on 3 W at 5.8 Å ended with them on 2 W at 5.8 Å and 1 W at 8.2 Å, 0.12 eV higher, and with a net moment of 2.0 μB in the cell against the lowest's 4.0. The start with none chosen ended with them on 2 W at 5.8 Å and 1 W at 8.2 Å, 0.21 eV higher, and with a net moment of 2.0 μB in the cell against the lowest's 4.0. No start put a lone hole on a single anion. Other placements may be lower.", "The vacancy is set against the supercell relaxed without it, which lies 0.03 eV above the undistorted crystal. A learned potential (PET-OMat) gave DFT its first guess. It also pushed the atoms around this vacancy to look for other minima, and the lowest that it reached in that way led DFT to the form that counts. Such a search can miss a still lower one. Five further starting structures for DFT had a new bond or two between the vacancy's anions, or one anion moved into the empty site. Those gave no clearly lower form. Also relaxed: the same site from a starting structure with bonded anions, 0.12 eV higher (its largest move is O's 0.17 Å); the same site from a starting structure with bonded anions, 0.17 eV higher (its largest move is O's 0.17 Å); the same site from its first guess, 0.19 eV higher (its largest move is Ba's 0.17 Å).", "The crystal lies above a mixture that has elemental W, so W's chemical potential in it may be above the element's, which would raise the energy by as much.", "The remaining notes are on the crystal's structure and ground state.", "The lowest calculated mixture of competing phases rests on the fitted energy of W, with which that metal's compounds are usually off by 0.1 eV for each of its atoms, and seldom by over 0.3. Alloys and other metal-rich compounds of W are left out in r²SCAN+U, and one of them might lower the mixture."]}, "run_times": {"this_property": ["The learned potential PET-OMat, relaxations of a supercell with a vacancy (79 atoms, 1 defect position): 68 s on 16 vCPUs (AMD EPYC).", "r²SCAN+U relaxation in a fixed cell, 21 runs (2×2×2 k-mesh, spin-polarised): from 46 s (79 atoms, 9 steps) to 8.0 min (79 atoms, 20 steps) on 16 vCPUs, summing to 77 min.", "r²SCAN+U single point (20 atoms, 32 k-points, spin-polarised): 13 s on 4 vCPUs (Intel Xeon).", "r²SCAN+U single point, 4 runs (spin-polarised): from 14 s (20 atoms, 300 k-points) to 12 min (79 atoms, 75 k-points) on 16 vCPUs, summing to 20 min.", "r²SCAN+U relaxation in a fixed cell (79 atoms, 2×2×2 k-mesh, spin-polarised, 18 steps): 24 min on 16 vCPUs (AMD EPYC).", "Together these used 33 vCPU-hours.", "Its runs, timed or not, include those on the perfect crystal, but not any shared ones behind its element's energy."]}}